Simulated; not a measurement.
{"formula": "Y2FeSi2", "space_group": "C2/m", "property": "magnetic ground state among collinear orders", "method": {"name": "r²SCAN", "program": "dft", "known_error": "On metals of V to Ni other than oxides and halides in our tests, it told rightly whether a magnet has a net moment or is an antiferromagnet in 82 of 96, made strong magnets' net moments 14% too large on average, and gave moments to 13 of 22 that have no magnetic order. Its competing phases and elements may have used any of our builds. Put on one zero, their energies agreed within 0.13 meV per atom in nine of ten, but about one magnetic run in fifty ended in another state."}, "notes": ["The moments are spins alone, and a site's is that within a sphere whose radius is about 0.4 of its atom's shortest bond.", "A label such as Y1 counts that element's sites, in the structure's order.", "r²SCAN puts the magnetic metals Cr, Fe and Co too low in energy beside many of their compounds, so one that has been made can seem unstable, most of all where that element is among its competing phases.", "Plain r²SCAN's moments in the antiferromagnetic metals that we tested were about right where the measured ones are large, but 1 to 2 μB too high where those are about 2 μB or less. Plain r²SCAN also gives moments, small or large, to many metals that have no magnetic order."], "caution": "Some of these results are doubtful; see the notes after them.", "structure": {"cell": {"a": 10.553, "b": 4.173, "c": 10.062, "beta": 118.56}, "sites": [["Y", "4i", 0.0016, 0, 0.3275], ["Y", "4i", 0.1886, 0, 0.1076], ["Fe", "4i", 0.2742, 0, 0.6321], ["Si", "4i", 0.3498, 0, 0.4358], ["Si", "4i", 0.4944, 0, 0.1207]], "relaxed_in": "r²SCAN", "starting_structure": "a calculated one from the Materials Project"}, "values": {"magnetic_order": "antiferromagnetic", "kind_of_order_is_decided_in_this_method": true, "net_moment_μB_per_formula_unit": 0.0, "site_moments_μB": {"Y1": [0.05, -0.05], "Fe": [2.4, -2.4]}, "list_of_orders": [{"order": "the ground state's order (spins opposed in half of the Fe–Fe pairs at 3.28 Å, none at 5.11 Å, all at 6.47 Å and all at 6.59 Å)", "energy_meV_per_magnetic_atom": -40}, {"order": "spins opposed in half of the Fe–Fe pairs at 3.28 Å, none at 5.11 Å, all at 6.47 Å and 2/3 at 6.59 Å", "energy_meV_per_magnetic_atom": -34}, {"order": "spins opposed in half of the Fe–Fe pairs at 3.28 Å, none at 5.11 Å, none at 6.47 Å and 2/3 at 6.59 Å", "energy_meV_per_magnetic_atom": -17.1}, {"order": "spins opposed in half of the Fe–Fe pairs at 3.28 Å, all at 5.11 Å, none at 6.47 Å and 1/3 at 6.59 Å", "energy_meV_per_magnetic_atom": -13.9}, {"order": "spins opposed in all of the Fe–Fe pairs at 3.28 Å, all at 5.11 Å, all at 6.47 Å and 2/3 at 6.59 Å", "energy_meV_per_magnetic_atom": -10.7}, {"order": "parallel spins", "energy_meV_per_magnetic_atom": 0}]}, "ground_state": {"method": "r²SCAN", "program": "dft", "energy_above_hull_meV_per_atom": 23}, "notes_on_the_results": {"notes": ["By their coarse meshes of k-points, the list's energies can be several meV off.", "Spins are opposed in half of the Fe–Fe pairs at 3.22 Å and in all at 4.17 Å. The spins form (110) layers 1.7 to 2.1 Å apart, two up and two down.", "This is the lowest state found from 14 collinear starts. The list's distances and energies, per Fe, are from rougher runs with fewer k-points, on the structure relaxed from parallel spins. With the two compared states relaxed and with the full k-points, this state lies 72 meV per Fe below parallel spins. The list leaves out further states, from +5.1 up.", "In its magnetic order, a distortion shifts atoms by up to 0.03 Å, which is averaged out in the structure that is given."]}}